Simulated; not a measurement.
{"formula": "Zn2(O2)F4", "space_group": "Cm", "property": "refractive index and optical absorption", "method": {"name": "r²SCAN+rVV10 by independent particles, moved to HSE06's gap, without excitons, local fields, phonons or spin–orbit coupling", "program": "dft", "known_error": "We have no test on magnets, and in our tests on 54 other crystals with direct gaps over 1.2 eV, it missed the refractive index measured below the gap by 3% on average."}, "notes": ["In a magnet one shift for all transitions is crude, and those within an ion's own shell, which colour many such crystals, are missing. Its magnetic order, with its orbitals, has less symmetry than the given structure, and so adds to any difference between polarisations. Domains, or warmth, would average that part out. Local fields would lower the index and the absorption most for light polarised perpendicular to its layers. In our tests on four layered semiconductors, that index less the one within the layers was 0.2 to 0.6 too high, so a large birefringence may be half the real one, and a small one many times too small or of the wrong sign.", "The onsets share the error of HSE06's gap. We have no test on such magnets, and in our tests on 44 magnetic insulators of 3d metals HSE06 missed the measured gap by 0.7 eV on average.", "The remaining notes are on the crystal's structure and ground state.", "Where the moments lie on non-metals, the gap in r²SCAN+rVV10 can be far narrower than a hybrid functional's.", "r²SCAN+rVV10 can choose the wrong magnetic order, or give one to a crystal that really has none."], "caution": "The crystal's structure or ground state is in some doubt; see the notes after the results.", "values": {"refractive_index_at_long_wavelengths": 1.48, "electronic_permittivity": 2.18, "refractive_index_at_589_nm": 1.49, "refractive_index_at_589_nm_by_polarisation": {"at 34° from a": 1.46, "at 30° from b": 1.48, "at 24° from c": 1.52}, "birefringence_at_long_wavelengths": 0.064, "birefringence_at_589_nm": 0.066, "abbe_number": 64, "onset_of_direct_absorption_at_1_per_μm_eV": 4.77, "onset_above_band_gap_eV": 0.21, "onset_of_direct_absorption_at_10_per_μm_eV": 5.13, "direct_absorption_at_589_nm_per_μm": 0, "efficiency_of_an_ideal_solar_cell_0.5_μm_thick_by_direct_absorption_percent": 0.0}, "structure": {"cell": {"a": 5.405, "b": 3.111, "c": 12.147, "beta": 97.93}, "sites": [["Zn", "2a", 0, 0, 0], ["Zn", "2a", 0.2264, 0, 0.6577], ["O", "2a", 0.4181, 0, 0.2794], ["O", "2a", 0.4827, 0, 0.3781], ["F", "2a", 0.3085, 0, 0.9202], ["F", "2a", 0.5843, 0, 0.7371], ["F", "2a", 0.6915, 0, 0.0799], ["F", "2a", 0.8682, 0, 0.5775]], "relaxed_in": "r²SCAN+rVV10", "starting_structure": "a calculated one from the Alexandria database"}, "ground_state": {"method": "r²SCAN+rVV10", "program": "dft", "energy_above_hull_meV_per_atom": 73, "magnetic_order": "antiferromagnetic"}, "notes_on_the_results": {"notes": ["Every transition is moved up by 1.88 eV, which makes the least direct gap 4.77 eV, as in HSE06. The band gap in HSE06 is 4.55 eV, and without phonons nothing is absorbed between the two.", "The transition across r²SCAN+rVV10's least direct gap is weak: its Kane energy 2|p|²/m is 0.10 eV, as a mean over polarisations. No transition at that point up to 3.0 eV higher has a mean Kane energy of 1 eV.", "Some polarisation reaches 1 per μm at 4.77 eV, and each has done so by 6.68 eV. But they don't all reach it at once until 6.90 eV.", "Up to 12 eV, the mean ε₂, smoothed by 0.1 eV, has peaks of 0.58 at 5.2 eV and 5.0 at 9.6 eV.", "The remaining notes are on the crystal's structure and ground state.", "In its magnetic order, a distortion strains the crystal by up to 0.4% and shifts atoms by up to 0.08 Å, which is averaged out in the structure that is given."]}, "run_times": {"this_property": ["HSE06 single point with band energies (16 atoms, 40 k-points, bands at 7 k-points, spin-polarised): 29 s on 16 vCPUs (AMD EPYC).", "r²SCAN+rVV10 single point with independent-particle optics (16 atoms, 216 k-points, 110 bands, k·p interpolation between the k-points, spin-polarised): 98 s on 16 vCPUs (Intel Xeon).", "r²SCAN+rVV10 single point with independent-particle optics (16 atoms, 216 k-points, 1 k-point for the optics, 25 empty bands, spin-polarised): 52 s on 16 vCPUs (AMD EPYC).", "Together these used 48 vCPU-minutes."]}}